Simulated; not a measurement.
{"formula": "ScInS2", "space_group": "R-3m", "property": "electric field gradients and quadrupole couplings", "method": {"name": "r²SCAN", "program": "dft", "known_error": "In our tests on 74 crystals, 83 quadrupole couplings of various elements lay typically 10% from the measured ones, and within 25% four times in five, though small ones can be far off."}, "notes": ["The gradients are for atoms at rest. Vzz is the tensor's principal value of largest size. A coupling is the size of eQVzz/h, for the isotope's tabulated quadrupole moment Q (Stone, IAEA, INDC(NDS)-0833, 2021).", "Spin–orbit coupling is left out, which can move the gradients at and beside In. In our tests it moved some heavy elements' by next to nothing, and Bi's in Bi₂Se₃ by over half."], "caution": "The crystal's structure or ground state is in some doubt; see the notes after the results.", "structure": {"cell": {"a": 3.753, "c": 22.289}, "sites": [["Sc", "3a", 0, 0, 0], ["In", "3b", 0, 0, 0.5], ["S", "6c", 0, 0, 0.2691]], "relaxed_in": "r²SCAN", "starting_structure": "a calculated one from the Alexandria database"}, "values": {"sites": {"Sc": {"Vzz_1e21_V_per_m2": 0.25, "asymmetry": 0.0, "isotope": "45Sc", "quadrupole_coupling_size_MHz": 1.36, "highest_NQR_line_MHz": 0.291}, "In": {"Vzz_1e21_V_per_m2": -3.06, "asymmetry": 0.0, "Vzz_axis": "along c", "isotope": "115In", "quadrupole_coupling_size_MHz": 57.2, "highest_NQR_line_MHz": 9.53}, "S": {"Vzz_1e21_V_per_m2": 1.49, "asymmetry": 0.0, "isotope": "33S", "quadrupole_coupling_size_MHz": 2.5, "highest_NQR_line_MHz": 1.25}}}, "ground_state": {"method": "r²SCAN", "program": "dft", "energy_above_hull_meV_per_atom": 49, "magnetic_order": "none"}, "notes_on_the_results": {"notes": ["By Löwdin's projections, In's p orbital along the axis of Vzz holds 0.36 electrons, and the two across it 0.33 each on average. These counts move charge from anions to cations, so they compare only between sites with like neighbours, and to about 0.03 electron. In our tests an imbalance of under 0.2 electron followed the gradient poorly.", "The remaining notes are on the crystal's structure and ground state.", "Another structure of this formula, one built by analogy with a form of TlScS₂, in space group P6_3/mmc, lies 7 meV per atom below the crystal.", "At its size, the gap in r²SCAN is typically 20 to 40% too narrow, by our tests, and can be under half the real one."]}, "run_times": {"this_property": ["r²SCAN single point with electric field gradients (4 atoms, 400 k-points): 5 s on 4 vCPUs (AMD EPYC).", "r²SCAN single point (4 atoms, 400 k-points): 4 s on 4 vCPUs (AMD EPYC).", "Together these used 36 vCPU-seconds."]}}